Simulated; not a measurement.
{"formula": "PbNb3S6", "space_group": "P6_3/mcm", "property": "Seebeck coefficient against doping and temperature", "of": {"carriers": "electrons"}, "method": {"name": "Boltzmann equation at a constant relaxation time, on HSE06's bands with spin–orbit coupling, as our own script fitted them to its levels and r²SCAN's", "program": "The DFT code and BoltzTraP2 26.3.1", "known_error": "In our tests on five undoped semimetals at 300 K, it had the wrong sign in two, and missed the measured coefficients by 8 to 79 μV/K, while it gave another, Fe₂VAl, a false gap of about 1 eV. In later tests with the DFT code on ScAs and WSi₂, whose bands overlap by over 1 eV, it had the right signs, and missed their small coefficients by up to 7 μV/K. Our only test on a doped crystal whose bands overlap by over 0.1 eV in r²SCAN was Cu₃SbSe₄, which is really a semiconductor, and there it missed measured coefficients by up to 370 μV/K. Our checks add no k-points between the lines that a note describes, so a value can occasionally be off by several times what they show, above all where many bands cross near an edge, as in a supercell."}, "notes": ["Each mass is that of one parabolic band with as many electrons and the same conductivity or Seebeck coefficient. Those are of the electrons alone, and count the undoped crystal's own among them. The Seebeck mass is null where no such band was found.", "While one sign of carrier conducts, the coefficient depends on how the relaxation time changes with energy, and not on its length. The second set of values has scattering in proportion to the density of states, which in doped crystals missed measurements by more, nearly always falling short, and sometimes had the wrong sign. Among undoped semimetals it had the measured sign in CoSi, NbP, NbAs, TaAs and ScAs, but on r²SCAN's bands not in Fe₂VAl.", "Doping only moves the Fermi level in the static crystal's bands, which is crude at 10²¹ per cm³. Phonon drag and polarons are left out, and whether the crystal can be so doped or so heated isn't calculated."], "caution": "Some of these results are doubtful; see the notes after them.", "values": {"net_doping_per_cm3": [1e+18, 1e+19, 1e+20, 1e+21], "seebeck_coefficient_microvolt_per_K": {"300 K": [12, 12, 12, 16], "600 K": [23, 23, 24, 32], "900 K": [34, 34, 35, 45]}, "seebeck_coefficient_with_scattering_by_density_of_states_microvolt_per_K": {"300 K": [2, 2, 2, 6], "600 K": [3, 3, 4, 8], "900 K": [3, 3, 4, 8]}, "seebeck_coefficient_by_axis_microvolt_per_K": {"a": {"300 K": [12, 12, 12, 16], "600 K": [23, 23, 24, 32], "900 K": [34, 34, 35, 45]}, "c": {"300 K": [13, 13, 13, 13], "600 K": [27, 27, 27, 30], "900 K": [45, 45, 45, 51]}}, "conductivity_over_relaxation_time_1e18_per_ohm_m_s": {"300 K": [110, 110, 110, 95], "600 K": [110, 110, 110, 93], "900 K": [110, 110, 110, 91]}, "conductivity_over_relaxation_time_by_axis_1e18_per_ohm_m_s": {"a": {"300 K": [170, 170, 170, 140], "600 K": [160, 160, 160, 140], "900 K": [160, 160, 160, 130]}, "c": {"300 K": [4.8, 4.8, 4.8, 4.1], "600 K": [4.8, 4.8, 4.8, 4.1], "900 K": [4.8, 4.8, 4.7, 4.0]}}, "undoped_seebeck_coefficient_microvolt_per_K": {"300 K": 12, "600 K": 23, "900 K": 34}, "undoped_seebeck_coefficient_with_scattering_by_density_of_states_microvolt_per_K": {"300 K": 2, "600 K": 3, "900 K": 3}, "undoped_seebeck_coefficient_by_axis_microvolt_per_K": {"a": {"300 K": 12, "600 K": 23, "900 K": 34}, "c": {"300 K": 13, "600 K": 27, "900 K": 45}}, "undoped_conductivity_over_relaxation_time_1e18_per_ohm_m_s": {"300 K": 110, "600 K": 110, "900 K": 110}, "undoped_conductivity_over_relaxation_time_by_axis_1e18_per_ohm_m_s": {"a": {"300 K": 170, "600 K": 160, "900 K": 160}, "c": {"300 K": 4.8, "600 K": 4.8, "900 K": 4.8}}, "undoped_carriers_of_each_sign_per_cm3": {"300 K": 2.8e+21, "600 K": 2.8e+21, "900 K": 2.8e+21}, "fermi_level_above_the_conduction_band_bottom_eV": {"300 K": [0.8, 0.8, 0.81, 0.89], "600 K": [0.8, 0.8, 0.81, 0.9], "900 K": [0.81, 0.81, 0.82, 0.91]}, "conductivity_mass_in_electron_masses": {"300 K": [2.4, 2.4, 2.4, 2.9], "600 K": [2.4, 2.4, 2.5, 2.9], "900 K": [2.5, 2.5, 2.5, 3.0]}, "seebeck_mass_in_electron_masses": {"300 K": [null, null, null, null], "600 K": [null, null, null, null], "900 K": [null, null, null, null]}, "overlap_of_these_bands_eV": 1.62}, "structure": {"cell": {"a": 5.842, "c": 14.881}, "sites": [["Pb", "2b", 0, 0, 0], ["Nb", "2a", 0, 0, 0.25], ["Nb", "4c", "1/3", "2/3", 0.25], ["S", "12k", 0.3359, 0, 0.1462]], "relaxed_in": "r²SCAN", "starting_structure": "a calculated one from the Materials Project"}, "ground_state": {"method": "r²SCAN", "program": "dft", "energy_above_hull_meV_per_atom": 0, "magnetic_order": "none"}, "notes_on_the_results": {"notes": ["The bands are r²SCAN's, corrected by a fit to HSE06's own levels at 36 k-points. Near the edges the fit misses a point that is left out of it by about 6 meV, on average.", "The bands have an overlap of 1.62 eV, against an overlap of 1.34 eV in r²SCAN with spin–orbit coupling. A narrow gap or an overlap can change much with the method, and these results with it. HSE06 was made self-consistent on a thin k-mesh, which can widen a narrow gap by about 0.05 eV.", "The sums count the calculated bands' states within 1.2 eV of the band edges, with BoltzTraP2's limit on the Fermi function's argument (fd._FD_XMAX) set to 60. For the second set, our script finds the mean squared velocity at each energy in bins of 0.005 meV, on up to eight randomly shifted k-meshes.", "BoltzTraP2 interpolated the bands from 654 k-points that symmetry leaves distinct, and misses further points in and around the overlap by about 1 meV. The crystal's lattice planes lie up to 14.9 Å apart, so each k-point near a band edge was put on a line of 12 across the zone, at right angles to those planes. As a check, the sums were repeated with lines of half as many, and with a Fourier series that is smoother from one line to the next, and on a coarser mesh of the interpolated bands, each time with other random shifts. That changes the given tables of Seebeck coefficients and conductivities by 2% or less, with a coefficient's size taken as at least 86 μV/K and at most 500.", "If the real crystal has a gap, even HSE06 may leave it too narrow or closed, since the structure was relaxed without one, which can move the bonds that set it.", "The undoped crystal's own electrons and holes change the coefficient by 10 μV/K or more up to 10²¹ per cm³ at 300 K, up to 10²¹ at 600 K and up to 10²¹ at 900 K, and the second set's often at heavier doping and lower temperature too. Those values, of which some even have their sign reversed, hang on the overlap, and on giving electrons and holes the same relaxation time.", "The undoped values hang on the overlap, and the coefficient above all on the assumption that electrons and holes have the same relaxation time.", "The values without an axis are for grains of all orientations side by side. It can conduct under 5% as well along c as it does at best, so the coefficient there is of little use, and a few carriers of the other sign can set it.", "No doping that was calculated gives the coefficient the carriers' own sign, so they have no power factor."]}, "run_times": {"this_property": ["r²SCAN+SOC single point with band energies, 10 runs (20 atoms, 147 k-points): from 12 s (bands at 6 k-points) to 95 s (bands at 63 k-points) on 16 vCPUs, summing to 7.5 min.", "Gaussian-process model of a hybrid's correction to the bands, 3 runs: 1 s each on 4 vCPUs (Intel Xeon), summing to 3 s.", "HSE06+SOC single point with band energies, 5 runs (20 atoms, 18 k-points, bands at 6 k-points, light settings): 1.7 to 7.1 min each on 32 vCPUs, summing to 20 min.", "r²SCAN+SOC single point with band energies, 4 runs (20 atoms, 147 k-points): from 57 s to 3.1 min (both of those: bands at 76 k-points) on 16 vCPUs (Intel Xeon), summing to 7.6 min.", "BoltzTraP2, band interpolation and Boltzmann transport, 4 runs (20 atoms, 16 bands): from 30 s (654 irreducible k-points) to 62 s (618 irreducible k-points) on 4 vCPUs, summing to 2.9 min.", "Together these used 15 vCPU-hours."]}}